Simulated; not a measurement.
{"formula": "Cs2HgPo", "space_group": "Fm-3m", "property": "orbital make-up of the electronic states", "method": {"name": "r²SCAN+rVV10, with Löwdin's projections of the states", "program": "our DFT code", "known_error": "In our tests on 61 crystals, our DFT code and VASP agreed within 0.05 eV on a centre and 1 point on a share nine times in ten, but another choice of orbitals often changes a share by 10 to 60% of itself, and typically moves a centre by 0.1 eV, or by 0.3 for an early metal's d and 0.7 for a metal's p."}, "notes": ["Our DFT code projects the states on free atoms' orbitals, made orthogonal by Löwdin's method, and our own script averages over energy, so counts and shares are approximate.", "A shell's centre is the mean energy of the middle 80% of its filled states, over all its element's atoms, and its marks are the means around their 10% and 90% points. Its count includes its share of the bonds, so a formally empty shell has one too.", "Energies are from the valence-band top, and states are counted down to −17 eV. A shell may have gaps between its marks, so its centre is a mean and needn't be a level. Weight in a distant band can pull a mark far out, and the centre too.", "The shares of the highest filled and the lowest empty state are means over any states that are degenerate with them. Those within 0.3 eV can differ, since a flatter band nearby can outweigh that state.", "The empty d shell of Cs isn't projected on, so the other atoms' shares take in part of that weight.", "These states are calculated without spin–orbit coupling, which would split Cs 5p, Hg 5d and Po 6p.", "The remaining notes are on the crystal's structure and ground state.", "Nearly all the compounds of Po from which the hull is built are copies of like elements' compounds, so a missing competing phase is likelier than usual.", "Without spin–orbit coupling, the gap in r²SCAN+rVV10 of a compound of Pb, Bi or Po can be far wider than the real one, as it is in PbTe and Bi₂Te₃.", "With spin–orbit coupling a gap in r²SCAN+rVV10 is usually too narrow, so it needn't be nearer the real one than the gap without."], "caution": "Some of these results are doubtful; see the notes after them.", "structure": {"cell": {"a": 8.985}, "sites": [["Cs", "8c", 0.25, 0.25, 0.25], ["Hg", "4a", 0, 0, 0], ["Po", "4b", 0.5, 0.5, 0.5]], "relaxed_in": "r²SCAN+rVV10", "starting_structure": "a guess, made by putting other elements into another crystal's structure, with its cell estimated from like compounds, by learned potentials and a fit to DFT's volumes"}, "values": {"filled_shells": {"Cs 5p": {"electrons_per_atom": 6.0, "centre_eV": -8.6, "lower_mark_eV": -8.9, "upper_mark_eV": -8.4}, "Hg 5d": {"electrons_per_atom": 10.0, "centre_eV": -6.49, "lower_mark_eV": -6.5, "upper_mark_eV": -6.5}, "Po 6p": {"electrons_per_atom": 5.3, "centre_eV": -0.32, "lower_mark_eV": -0.7, "upper_mark_eV": -0.1}}, "shares_within_0.3_eV_of_the_valence_band_top_percent": {"Po 6p": 88, "the rest": 12}, "shares_within_0.3_eV_of_the_conduction_band_bottom_percent": {"Po 6p": 3, "the rest": 97}, "shares_of_the_highest_filled_state_percent": {"Po 6p": 82, "the rest": 18}, "shares_of_the_lowest_empty_state_percent": {"Po 6p": 1, "the rest": 99}}, "ground_state": {"method": "r²SCAN+rVV10", "program": "our DFT code", "energy_above_hull_meV_per_atom": 4, "magnetic_order": "none"}, "notes_on_the_results": {"notes": ["The highest energy at which Cs 5p holds most of the states is −8.30 eV, and the next band begins 1.75 eV above that.", "The rest of the states lies in shells that aren't named, such as most elements' outer s, or in no orbital, as between the atoms. At the conduction-band bottom it is so large that the named shells are a poor description. Most metals' empty p shells aren't projected on, so their neighbours' counts and shares take in part of that weight."]}, "run_times": {"this_property": ["Our DFT code, r²SCAN+rVV10 single point with density of states (4 atoms, 5×5×5 k-mesh, 11×11×11 k-mesh for the density of states): 16 s on 4 vCPUs (Intel Xeon)."]}}